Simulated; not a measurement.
{"material": "amorphous SiO₂/largely crystalline HfO₂ with an oxide layer of Pa, at 3.6×10¹⁴ cations/cm²", "family": "thinner and thicker dipole layers between amorphous silica and largely crystalline hafnia", "design": {"dopant": "Pa", "codopant": null, "share": 50, "cations": 4}, "added_cations_1e14_per_cm2": {"Pa": 3.63}, "method": "Learned potentials made this structure. NEP89 quenched the two films, and PET-MAD relaxed them, and then, with every mass set to 25 u, melted the middle of the stack at 5000 K, held it at 3200 K for 4.5 ps, cooled it to 1400 K in 9 ps and then to 100 K, and relaxed it. r²SCAN at 500 eV (PAW, Γ point, dipole correction) then relaxed it for up to 12 steps, towards 0.12 eV/Å. Atoms tagged 0 stayed where the potentials put them, and those tagged 2 moved as one body. The undoped stacks' and crystalline oxides' values were calculated beforehand in the DFT code, with the same PAW files. A threshold shift is the vacuum step of a blank, which is the same stack with a layer of HfO₂, less this stack's. The blank's layer has as many cations as this one. What HSE06 adds to the blank is taken from a blank with eight. No cell was tested for whether bonds still join the silica to the hafnia.", "check_against_measurements": "At this dose the method failed its check. With La, Al and Y, mean shifts from the blank were 0.165 V off, where predicting no shift gives 0.166, though the three came out in the measured order. From the stack with no layer, which wasn't the check's zero, they were 0.05 V off. The measured values were interpolated or scaled from other doses, and the other elements and quantities are unchecked at this one. No measured shift was compared for Pa.", "limits": "There is no silicon channel, gate metal or fixed charge, and the layer was put at the interface by hand. The potentials have no explicit long-range electrostatics. PET-MAD's energies favour large dipoles more than r²SCAN's do, so it probably exaggerates differences between layers. The slab's free faces can set its gap. The melt's height is fixed by an assumed volume for each oxide, which the added thickness mostly repeats.", "note": "This is one small glass. Its step scatters from glass to glass by 0.6 to 1.2 V, depending on the layer, so only the mean of many is a prediction. A state's shares are as the DFT code divides it among the atoms, and another division would give other shares.", "zero_of_the_shifts": "The blank only adds HfO₂ to HfO₂, which should shift nothing, yet its vacuum step lies 0.21 ± 0.05 V from that of the stack with no layer, for an unknown cause. So the zero of these shifts is unsure by about that much, and those from the blank were mostly more negative than the measured ones.", "threshold_shift_of_all_cells_V": {"mean": -0.233, "standard_error": 0.067, "cells": 126, "mean_from_the_stack_with_no_layer": -0.027}, "r2SCAN": {"vacuum_step_hafnia_less_silica_eV": -1.364, "slab_gap_eV": 2.873, "highest_filled_state_shares": {"O": 0.92, "Si": 0.0, "Hf": 0.03, "Pa": 0.05}, "lowest_empty_state_shares": {"O": 0.13, "Si": 0.0, "Hf": 0.02, "Pa": 0.85}, "threshold_shift_V": 0.245, "largest_force_left_eV_per_angstrom": 0.863, "dopants": {"Pa": {"effective_coordination_number": 5.69, "oxygen_bond_angstrom": 2.197, "share_of_its_oxygens_on_Si": 0.1, "share_of_its_oxygens_on_Hf": 0.9}}, "Si_O_Si_bridges": 46, "oxygens_on_one_Si": 4, "O_O_bonds": 0}, "HSE06_on_that_structure": {"vacuum_step_hafnia_less_silica_eV": -1.441, "slab_gap_eV": 4.195}, "structure_from_the_learned_potentials": {"cell_angstrom": [10.5, 10.5, 28.0], "elements": "O O O O Si O O Si O O O Si O O Si O O Si O O O O O O O O O O Si O Si O Si O O Si O Si O O O O Si O Si O O Si O O Si Si Si O O Si O O O O O Si Si O Si Si O Si Si Si O O O O O O O O O O O Hf Hf O Hf Hf O O O O O O O O O O O O O Hf O Hf O Hf O O O Hf O O O O Hf O O O O O Hf O Hf O Hf Hf Hf Hf Hf Hf Hf Hf O O O Hf Hf O O Hf O O O Hf O Hf O O O O O O Pa O O Pa Pa O Pa O", "tags": "10111101010011110011001101001001100010001001010101010111000000010100100111211111222121211122212122222212121112221111221211211111212212222222111211111111111111", "positions_angstrom": [[0.947, 1.826, 9.92], [8.316, 8.392, 5.365], [4.634, 3.811, 11.596], [1.237, 0.067, 11.922], [1.145, 1.666, 11.54], [7.705, 4.342, 12.891], [6.318, 6.711, 5.186], [4.068, 2.287, 11.44], [1.421, 1.264, 5.44], [6.449, 0.574, 10.522], [6.534, 1.057, 5.865], [5.37, 5.598, 5.878], [4.594, 9.329, 10.244], [4.28, 4.969, 9.378], [9.122, 7.551, 10.626], [0.117, 2.263, 12.606], [9.181, 1.003, 5.506], [1.27, 0.757, 8.737], [6.601, 9.778, 12.895], [7.241, 1.832, 12.94], [0.269, 9.429, 5.641], [5.67, 9.144, 5.673], [8.452, 6.614, 11.79], [3.341, 7.423, 9.056], [2.613, 5.385, 7.481], [6.585, 5.212, 10.671], [7.86, 4.992, 8.042], [8.038, 2.604, 7.223], [4.996, 5.185, 10.804], [3.978, 0.631, 5.641], [2.709, 4.539, 6.097], [9.526, 6.481, 9.517], [3.788, 7.951, 10.533], [3.137, 3.019, 6.394], [5.168, 0.045, 7.938], [8.206, 8.943, 8.265], [1.286, 9.792, 9.458], [0.126, 0.5, 6.024], [1.202, 4.577, 5.505], [2.591, 0.856, 7.81], [2.536, 2.396, 11.904], [9.595, 8.329, 7.686], [6.825, 8.054, 5.948], [4.537, 6.699, 11.29], [2.78, 1.459, 6.309], [4.16, 1.544, 9.962], [8.992, 4.563, 5.703], [7.975, 5.056, 11.48], [10.44, 6.802, 5.712], [4.824, 1.267, 12.438], [10.389, 5.257, 6.185], [1.189, 9.238, 10.984], [3.793, 6.082, 8.322], [10.35, 8.384, 11.295], [8.956, 4.237, 10.375], [6.345, 0.7, 12.192], [3.939, 5.173, 5.209], [8.042, 10.459, 7.7], [7.034, 8.044, 7.576], [0.086, 0.824, 7.636], [4.993, 6.322, 7.278], [9.786, 8.22, 6.071], [7.77, 4.099, 6.693], [8.206, 8.7, 9.869], [9.235, 4.966, 8.912], [5.112, 0.239, 9.593], [6.305, 4.276, 6.034], [5.329, 0.082, 6.315], [7.112, 3.166, 13.892], [7.97, 1.132, 6.588], [10.423, 5.112, 7.82], [2.45, 8.306, 11.361], [10.125, 1.724, 16.905], [9.913, 3.554, 18.92], [5.809, 7.054, 22.76], [2.044, 6.87, 18.956], [0.2, 3.676, 15.171], [4.581, 0.088, 19.167], [7.743, 10.174, 15.866], [9.989, 6.985, 19.092], [8.571, 1.803, 20.997], [1.851, 8.8, 22.386], [4.438, 0.051, 21.287], [2.174, 4.785, 17.059], [9.685, 3.553, 21.286], [5.912, 5.477, 18.651], [5.85, 5.297, 20.804], [7.642, 5.043, 17.57], [3.124, 5.33, 14.839], [9.806, 10.426, 14.211], [8.251, 7.049, 22.812], [2.999, 0.05, 22.81], [3.322, 5.301, 20.998], [10.123, 5.41, 16.983], [0.558, 7.052, 22.758], [8.134, 3.058, 15.147], [5.809, 3.55, 22.761], [0.601, 8.799, 20.801], [2.999, 3.55, 22.814], [1.851, 5.3, 22.386], [8.25, 0.05, 22.81], [7.103, 8.799, 22.387], [4.64, 6.997, 19.194], [1.851, 1.798, 22.386], [4.85, 10.314, 15.415], [0.599, 5.301, 20.8], [7.644, 2.148, 17.799], [3.878, 7.064, 16.172], [4.517, 2.055, 17.089], [3.322, 1.802, 20.997], [8.573, 8.8, 20.997], [8.571, 5.302, 20.996], [8.669, 6.896, 17.562], [6.968, 10.272, 18.55], [1.65, 7.428, 16.258], [4.838, 5.342, 16.893], [8.25, 3.552, 22.814], [5.849, 1.792, 20.804], [8.604, 0.28, 17.574], [0.599, 1.792, 20.802], [4.076, 3.742, 15.778], [1.94, 0.346, 18.056], [7.102, 1.799, 22.388], [5.521, 8.777, 18.642], [3.296, 0.454, 16.4], [1.008, 5.064, 18.682], [0.781, 1.869, 18.76], [8.934, 3.579, 16.894], [4.436, 3.552, 21.29], [5.801, 1.712, 18.636], [2.999, 7.05, 22.811], [5.85, 8.798, 20.804], [9.901, 0.242, 19.184], [9.688, 0.051, 21.285], [7.102, 5.3, 22.388], [3.322, 8.8, 20.997], [0.559, 3.552, 22.756], [4.437, 7.052, 21.287], [5.809, 0.052, 22.76], [0.558, 0.051, 22.758], [7.148, 7.269, 18.785], [1.19, 5.44, 15.42], [9.958, 8.958, 17.207], [9.688, 7.051, 21.285], [5.242, 3.601, 19.154], [5.623, 3.47, 14.538], [1.609, 10.274, 15.348], [2.633, 2.207, 15.352], [4.679, 7.659, 14.509], [1.974, 3.361, 19.133], [10.37, 8.569, 14.975], [0.354, 6.814, 14.114], [3.49, 8.838, 17.408], [1.401, 8.632, 18.406], [0.501, 1.642, 14.668], [8.475, 7.545, 15.591], [6.365, 8.934, 14.884], [5.755, 7.967, 16.773]]}, "structure_after_r2SCAN": {"cell_angstrom": [10.5, 10.5, 28.0], "elements": "O O O O Si O O Si O O O Si O O Si O O Si O O O O O O O O O O Si O Si O Si O O Si O Si O O O O Si O Si O O Si O O Si Si Si O O Si O O O O O Si Si O Si Si O Si Si Si O O O O O O O O O O O Hf Hf O Hf Hf O O O O O O O O O O O O O Hf O Hf O Hf O O O Hf O O O O Hf O O O O O Hf O Hf O Hf Hf Hf Hf Hf Hf Hf Hf O O O Hf Hf O O Hf O O O Hf O Hf O O O O O O Pa O O Pa Pa O Pa O", "tags": "10111101010011110011001101001001100010001001010101010111000000010100100111211111222121211122212122222212121112221111221211211111212212222222111211111111111111", "positions_angstrom": [[1.02, 1.831, 9.92], [8.316, 8.392, 5.365], [4.474, 3.735, 11.543], [1.024, -0.02, 11.911], [1.119, 1.592, 11.522], [8.02, 4.335, 12.863], [6.318, 6.711, 5.186], [4.101, 2.162, 11.494], [1.421, 1.264, 5.44], [6.515, 0.584, 10.397], [6.534, 1.057, 5.865], [5.37, 5.598, 5.878], [4.694, 9.258, 10.243], [4.308, 4.966, 9.354], [9.092, 7.541, 10.594], [0.155, 2.29, 12.563], [9.181, 1.003, 5.506], [1.27, 0.757, 8.737], [6.831, 9.723, 12.691], [7.52, 1.793, 12.704], [0.269, 9.429, 5.641], [5.67, 9.144, 5.673], [8.379, 6.62, 11.722], [3.332, 7.418, 9.062], [2.613, 5.385, 7.481], [6.547, 5.065, 10.771], [7.86, 4.992, 8.042], [8.038, 2.604, 7.223], [4.949, 5.108, 10.82], [3.978, 0.631, 5.641], [2.709, 4.539, 6.097], [9.505, 6.485, 9.486], [3.821, 7.924, 10.531], [3.137, 3.019, 6.394], [5.168, 0.045, 7.938], [8.206, 8.943, 8.265], [1.283, 9.78, 9.425], [0.126, 0.5, 6.024], [1.202, 4.577, 5.505], [2.591, 0.856, 7.81], [2.593, 2.021, 12.082], [9.595, 8.329, 7.686], [6.825, 8.054, 5.948], [4.512, 6.642, 11.291], [2.78, 1.459, 6.309], [4.118, 1.425, 10.014], [8.992, 4.563, 5.703], [8.013, 5.031, 11.442], [10.44, 6.802, 5.712], [5.034, 1.244, 12.427], [10.389, 5.257, 6.185], [1.17, 9.191, 10.922], [3.793, 6.082, 8.322], [10.367, 8.305, 11.252], [8.98, 4.22, 10.339], [6.533, 0.678, 12.067], [3.939, 5.173, 5.209], [8.042, 10.459, 7.7], [7.034, 8.044, 7.576], [0.086, 0.824, 7.636], [4.993, 6.322, 7.278], [9.786, 8.22, 6.071], [7.77, 4.099, 6.693], [8.208, 8.716, 9.866], [9.235, 4.966, 8.912], [5.138, 0.194, 9.581], [6.305, 4.276, 6.034], [5.329, 0.082, 6.315], [7.507, 3.061, 13.745], [7.97, 1.132, 6.588], [10.423, 5.112, 7.82], [2.486, 8.365, 11.34], [10.749, 1.854, 16.632], [10.539, 3.713, 18.624], [6.504, 7.169, 22.354], [2.738, 7.087, 18.405], [0.592, 3.784, 14.945], [5.372, 0.126, 18.74], [7.735, 9.963, 15.849], [10.714, 7.12, 18.715], [9.267, 1.918, 20.592], [2.547, 8.915, 21.981], [5.133, 0.166, 20.882], [2.951, 5.298, 16.532], [10.381, 3.668, 20.881], [6.568, 5.553, 18.217], [6.545, 5.412, 20.398], [8.265, 5.176, 17.115], [3.237, 4.468, 14.1], [10.108, 10.636, 14.799], [8.946, 7.164, 22.407], [3.695, 0.165, 22.405], [4.018, 5.416, 20.593], [10.802, 5.501, 16.663], [1.254, 7.168, 22.353], [8.592, 2.925, 14.926], [6.504, 3.665, 22.356], [1.297, 8.914, 20.396], [3.695, 3.665, 22.409], [2.546, 5.415, 21.981], [8.946, 0.165, 22.405], [7.799, 8.914, 21.982], [5.34, 7.14, 18.748], [2.547, 1.913, 21.981], [5.172, 10.241, 14.935], [1.295, 5.416, 20.395], [8.315, 2.214, 17.418], [4.166, 7.143, 16.545], [5.201, 1.999, 16.717], [4.018, 1.917, 20.592], [9.269, 8.915, 20.592], [9.266, 5.416, 20.591], [9.392, 6.992, 17.12], [7.896, 10.441, 18.418], [2.002, 7.565, 15.829], [5.428, 5.329, 16.582], [8.946, 3.667, 22.408], [6.545, 1.907, 20.399], [9.24, 0.31, 16.97], [1.294, 1.907, 20.397], [4.495, 3.777, 15.522], [2.578, 0.518, 17.89], [7.798, 1.914, 21.983], [6.569, 8.935, 18.345], [3.872, 0.463, 16.201], [1.667, 5.305, 18.26], [1.399, 2.049, 18.376], [9.513, 3.677, 16.547], [5.132, 3.667, 20.885], [6.517, 1.808, 18.241], [3.695, 7.165, 22.406], [6.546, 8.913, 20.398], [10.613, 0.249, 18.742], [10.383, 0.166, 20.88], [7.798, 5.415, 21.983], [4.018, 8.916, 20.592], [1.255, 3.667, 22.351], [5.133, 7.167, 20.882], [6.505, 0.167, 22.354], [1.254, 0.166, 22.353], [7.937, 7.373, 18.418], [1.731, 5.477, 14.879], [10.45, 8.984, 16.872], [10.383, 7.166, 20.88], [5.919, 3.689, 18.759], [6.033, 3.397, 14.341], [2.16, 10.31, 14.981], [2.977, 2.218, 15.487], [4.733, 7.484, 14.674], [2.626, 3.571, 18.429], [11.054, 8.626, 14.597], [0.949, 6.872, 13.619], [3.745, 9.06, 17.1], [1.793, 8.903, 18.168], [1.087, 1.735, 14.529], [9.194, 7.586, 15.185], [6.526, 8.746, 14.624], [6.165, 7.987, 16.6]]}, "run_times": ["melt and quench of 2 cells with the learned potential PET-MAD, 64 runs (158 atoms): 2,570 to 5,644 s each on 4 vCPUs (AMD EPYC, Intel Xeon).", "r²SCAN relaxation, 128 runs (158 atoms): 248 to 4,506 s each on 16 vCPUs (AMD EPYC, Intel Xeon).", "HSE06 single point, 4 runs (158 atoms): 393 to 903 s each on 16 vCPUs (AMD EPYC, Intel Xeon)."]}